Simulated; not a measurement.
{"material": "amorphous Y₂O₃", "defect": "interstitial Ag", "method": "These results are calculated by density functional theory, in the hybrid HSE06 unless a key names another functional. The film is modelled by 6 periodic cells, with no surface, which were chosen from 12 for a low energy and a wide gap. First the learned potential PET-MAD-S 1.6 quenched them from the melt at about 600 K/ps, with springs to keep hot anions from pairing. r²SCAN then aged each by keeping whichever of over 100 local disturbances lowered it, and r²SCAN+rVV10 relaxed it to zero stress. Plain r²SCAN then relaxed its atoms once more. Each site is a random hollow of a cell. The film only relaxes about the defect, and isn't melted or annealed with it, so an impurity that was there during growth may be bonded otherwise. The search can move the defect by a bond or more, and to another place at each charge. Our plane-wave PAW DFT code relaxed each charge at fixed volume and spin, first in r²SCAN (500 eV) from distorted starts and from the neighbouring charges' structures, and then in HSE06 (450 eV) from the best of those, at the k-point (¼, ¼, ¼), with Γ too for the band edges. Spin–orbit coupling and zero-point motion are left out. Charged cells have Kumagai and Oba's correction, and vertical levels that of Gake et al., both in our own code, with the film's dielectric constants from perturbation theory in r²SCAN, at Γ in one to three of its cells.", "known_error": "In our tests, mostly on vacancies, H and main-group guests in oxides and nitrides, a site's thermodynamic level in HSE06 moved by 0.05 eV in VASP at the same structures (root mean square), by 0.2 in a cell four times as large, and by 0.2 with 60% more starts, which moved a mean of six sites by 0.1. Most hardly moved, and a few by 1 eV or more. Those starts moved HSE06's vertical levels by 0.4 eV, and formation energies in both HSE06 and r²SCAN by 0.2, apart from two sites in Si₃N₄. Where we compared them, HSE06's gaps of such cells lay from about 1.5 eV under measured ones (SiO₂ and AlN) to about 1 over (Nb₂O₅), so whether a level near an edge is in a real film's gap isn't settled.", "check_against_measurements": "In HSE06, eleven vertical levels in amorphous oxides were 0.9 eV from measured absorption, photoemission and detrapping energies (root mean square), which misses our bar of 0.6, though an absorption also has the attraction that these leave out. The error in a change was 1.2 eV, against 2.1 for predicting none. HSE06's thermodynamic levels in two silicate glasses failed against redox potentials in melts: under 80% of pairs were in order, and changes were worse than predicting none. A melt compensates each charge and these cells don't, and the errors follow the defect's charge, by about 1 eV for each unit.", "definitions": "A level is the Fermi level at which two relaxed charges are equal in energy, whatever barrier lies between them. A vertical level keeps the atoms of its first charge, and has no attraction between electron and hole. Each method's edges are its own highest filled and lowest empty levels of the same cell with nothing added. They can be tail states, and they and the film's own traps can lie on the miscoordinated atoms that a fast quench leaves. U is the level at which a charge gains an electron less that at which it loses one. It is given only at sites where every carrier is on or beside the defect, and the spin on the Ag changes in both steps with no bond between anions made or broken, so its mean needn't be the difference of the mean levels. A carrier counts as spread if under about half of it lies in a sphere of 15 atoms' volume. So small a cell can't hold a shallow, hydrogen-like state. A state with no unpaired electron is spin-restricted. Each method has its own state of each charge, which is the lowest that it found, except that one with a spread carrier has to be 0.7 eV lower to count, and one with a carrier trapped elsewhere 0.5 eV. Charges that weren't tried can be lower, as the film itself can trap further carriers. A bond is any contact within 0.45 Å of the covalent radii's sum that no third atom bridges at over 80°. Formation energies have the Fermi level at the method's own valence edge, and exchange atoms with fcc Ag. They leave out what the glass itself gained, where undoing the defect shows a gain. If the Ag held all the change, its formal valence would be the charge. An atom's spin or share is that in its Voronoi cell.", "charges_tried": ["+3", "+2", "+1", "0", "−1"], "site": "5 of 6", "place_angstrom": [9.84, 9.59, 5.11], "the_host_cells_atoms_by_number_of_bonds_in_r2scan": {"O": {"3": 5, "4": 52, "5": 5, "6": 1}, "Y": {"5": 7, "6": 26, "7": 9}}, "structure_before_relaxing_made_from_the_r2scan_host": {"lattice_angstrom": [[11.606, -0.071, -0.115], [-0.07, 11.748, 0.019], [-0.113, 0.019, 11.492]], "positions_angstrom": {"O1": [10.02, 11.46, 0.29], "O2": [5.83, 6.68, 4.53], "O3": [5.12, 6.99, 0.14], "O4": [5.86, 2.16, 5.34], "O5": [7.75, 8.79, 0.05], "O6": [5.95, 8.96, 6.65], "O7": [10.16, 11.5, 8.87], "O8": [7.33, 9.49, 8.81], "O9": [3.07, 3.75, 8.38], "O10": [5.1, 6.6, 9.06], "O11": [9.35, 2.87, 2.49], "O12": [8.07, 8.99, 4.51], "O13": [7.64, 5.45, 11.16], "O14": [9.3, 3.18, 8.11], "O15": [1.24, 4.76, 2.59], "O16": [7.51, 0.63, 9.1], "O17": [7.93, 6.79, 2.24], "O18": [1.16, 11.25, 11.47], "O19": [6.03, 9.17, 2.44], "O20": [0.23, 3.73, 6.17], "O21": [3.71, 4.1, 11.32], "O22": [0.75, 6.33, 7.71], "O23": [4.55, 1.02, 8.85], "O24": [3.56, 6.6, 2.32], "O25": [1.36, 7.39, 4.32], "O26": [1.28, 2.33, 0.4], "O27": [5.48, 4.69, 6.63], "O28": [10.47, 6.17, 4.54], "O29": [8.05, 6.95, 6.63], "O30": [3.5, 7.1, 6.79], "O31": [1.9, 6.81, 10.3], "O32": [2.93, 2.12, 5.91], "O33": [4.46, 9.83, 8.83], "O34": [0.55, 2.98, 9.22], "O35": [1.55, 0.53, 8.9], "O36": [5.76, 4.65, 2.21], "O37": [11.71, 2.28, 3.41], "O38": [7.71, 11.38, 6.36], "O39": [3.32, 11.13, 2.91], "O40": [9.93, 2.49, 11.21], "O41": [8.01, 4.54, 4.17], "O42": [1.34, 8.44, 1.75], "O43": [7.36, 2.76, 0.34], "O44": [10.38, 8.77, 10.64], "O45": [3.64, 4.59, 4.29], "O46": [10.52, 8.72, 7.36], "O47": [6.99, 11.58, 0.38], "O48": [9.33, 1.84, 5.33], "O49": [1.23, 9.65, 5.9], "O50": [4.47, 11.13, 6.07], "O51": [4.02, 9.57, 11.51], "O52": [10.23, 5.37, 1.35], "O53": [5.89, 11.7, 3.49], "O54": [3.1, 2.28, 2.96], "O55": [11.45, 0.51, 6.31], "O56": [3.75, 8.88, 4.64], "O57": [10.14, 8.36, 1.98], "O58": [1.7, 9.36, 8.74], "O59": [6.21, 3.4, 9.33], "O60": [-1.37, 5.92, 9.82], "O61": [0.49, 11.15, 2.89], "O62": [3.98, 0.79, 0.1], "O63": [8.89, 11.62, 3.09], "Y64": [11.05, 4.48, 8.16], "Y65": [1.29, 2.04, 7.31], "Y66": [5.9, 6.76, 6.98], "Y67": [10.87, 0.44, 4.15], "Y68": [3.0, 7.7, 0.5], "Y69": [3.5, 4.34, 1.99], "Y70": [5.75, 9.66, 4.62], "Y71": [9.14, 1.1, 7.5], "Y72": [5.92, 11.11, 7.82], "Y73": [2.93, 10.94, 10.0], "Y74": [8.73, 1.19, 1.16], "Y75": [2.66, 2.59, 10.25], "Y76": [5.09, 10.95, 1.5], "Y77": [8.31, 9.07, 6.86], "Y78": [11.31, 3.44, 1.38], "Y79": [1.81, 3.44, 4.46], "Y80": [5.71, 8.55, 10.22], "Y81": [5.97, 1.46, 10.52], "Y82": [1.9, 9.57, 3.72], "Y83": [8.55, 10.51, 10.28], "Y84": [10.03, 3.69, 4.56], "Y85": [9.22, 7.06, 0.11], "Y86": [4.16, 0.9, 4.5], "Y87": [3.44, 6.72, 4.57], "Y88": [11.41, 0.99, 10.36], "Y89": [11.44, 9.84, 0.88], "Y90": [5.53, 5.09, 10.64], "Y91": [0.03, 6.72, 2.7], "Y92": [8.31, 6.74, 4.47], "Y93": [8.25, 9.46, 2.32], "Y94": [2.88, 5.96, 8.52], "Y95": [5.84, 4.29, 4.56], "Y96": [0.21, 10.6, 7.73], "Y97": [4.86, 2.85, 7.46], "Y98": [8.44, 3.7, 10.05], "Y99": [0.1, 7.53, 6.05], "Y100": [5.78, 7.0, 2.2], "Y101": [7.98, 4.49, 1.81], "Y102": [2.11, 0.73, 1.7], "Y103": [7.55, 0.89, 4.58], "Y104": [3.33, 9.3, 6.91], "Y105": [0.04, 7.68, 9.42], "Ag106": [9.84, 9.59, 5.11]}}, "gap_in_hse06_ev": 5.01, "gap_in_r2scan_ev": 3.98, "levels": [{"charges": "+3/+2", "above_valence_edge_in_hse06_ev": 0.88, "below_conduction_edge_in_hse06_ev": 4.13, "above_valence_edge_in_r2scan_ev": 0.24}, {"charges": "+2/+1", "above_valence_edge_in_hse06_ev": 1.07, "below_conduction_edge_in_hse06_ev": 3.94, "above_valence_edge_in_r2scan_ev": 0.49}, {"charges": "+1/0", "above_valence_edge_in_hse06_ev": 3.84, "below_conduction_edge_in_hse06_ev": 1.17, "above_valence_edge_in_r2scan_ev": 2.97}, {"charges": "0/−1", "above_valence_edge_in_hse06_ev": 3.48, "below_conduction_edge_in_hse06_ev": 1.53, "above_valence_edge_in_r2scan_ev": 2.68}, {"charges": "+1/−1", "above_valence_edge_in_hse06_ev": 3.66, "below_conduction_edge_in_hse06_ev": 1.35, "above_valence_edge_in_r2scan_ev": 2.83}], "vertical_levels": [{"from_charge": "+3", "to_charge": "+2", "above_valence_edge_in_hse06_ev": 2.27, "below_conduction_edge_in_hse06_ev": 2.74}, {"from_charge": "+2", "to_charge": "+3", "above_valence_edge_in_hse06_ev": -0.29, "below_conduction_edge_in_hse06_ev": 5.3, "notes_on_hse06": ["Here it lies within the valence band."]}, {"from_charge": "+2", "to_charge": "+1", "above_valence_edge_in_hse06_ev": 2.52, "below_conduction_edge_in_hse06_ev": 2.49}, {"from_charge": "+1", "to_charge": "+2", "above_valence_edge_in_hse06_ev": -0.27, "below_conduction_edge_in_hse06_ev": 5.28, "notes_on_hse06": ["Here it lies within the valence band."]}, {"from_charge": "0", "to_charge": "+1", "above_valence_edge_in_hse06_ev": 2.37, "below_conduction_edge_in_hse06_ev": 2.64}, {"from_charge": "0", "to_charge": "−1", "above_valence_edge_in_hse06_ev": 4.56, "below_conduction_edge_in_hse06_ev": 0.45}, {"from_charge": "−1", "to_charge": "0", "above_valence_edge_in_hse06_ev": 2.46, "below_conduction_edge_in_hse06_ev": 2.55}], "u_by_charge_in_hse06_ev": {"+2": 0.18, "+1": 2.77, "0": -0.36}, "gained_by_the_glass_itself_in_hse06_ev": 0.84, "gained_by_the_glass_itself_in_r2scan_ev": 0.89, "states_in_hse06": [{"charge": "+3", "unpaired_electrons": 0, "carriers": "on or beside the defect", "lowest_of_the_charges_tried_at_fermi_levels": "below 0.88 eV", "formation_energy_in_r2scan_ev": -1.47, "correction_included_in_hse06_ev": 1.33, "bonds_of_the_added_Ag": "O at 1.94, O at 2.01, O at 2.04, O at 2.08 Å", "other_minima": [{"uncorrected_energy_over_this_in_hse06_ev": 0.06, "unpaired_electrons": 0}, {"uncorrected_energy_over_this_in_hse06_ev": 0.55, "unpaired_electrons": 2, "carriers": "some trapped elsewhere in the film"}], "unpaired_electrons_tried_in_either_method": [0, 2], "starts": {"HSE06": 3, "r²SCAN": 42}, "largest_force_ev_per_angstrom": 0.018, "relaxed_positions_of_atoms_that_moved_over_0.15_angstrom": {"O1": [9.98, 11.2, 0.06], "O3": [5.12, 7.1, 0.24], "O5": [7.89, 8.65, 0.02], "O6": [5.83, 9.04, 6.56], "O7": [10.26, 11.17, 8.56], "O8": [7.39, 9.67, 8.76], "O9": [2.87, 3.81, 8.35], "O10": [5.36, 6.62, 9.21], "O11": [8.54, 2.4, 2.85], "O12": [7.97, 9.03, 4.27], "O13": [7.82, 5.32, 11.18], "O14": [10.23, 2.52, 8.67], "O15": [1.35, 4.95, 2.36], "O16": [7.25, 1.07, 8.74], "O19": [5.86, 9.22, 2.44], "O20": [0.05, 3.97, 5.99], "O21": [3.4, 4.66, 11.16], "O22": [0.81, 5.58, 8.28], "O23": [4.21, 0.89, 8.64], "O24": [3.59, 6.69, 2.49], "O25": [1.44, 6.05, 4.83], "O26": [1.39, 2.38, 0.11], "O27": [5.71, 4.65, 6.79], "O28": [10.29, 6.01, 4.6], "O29": [8.05, 7.13, 6.6], "O30": [3.57, 6.98, 7.03], "O31": [2.01, 7.33, 10.28], "O32": [2.9, 2.27, 5.9], "O33": [4.59, 9.83, 8.94], "O34": [1.38, 1.49, 8.85], "O35": [2.05, -1.45, 8.08], "O36": [5.73, 4.68, 1.84], "O37": [11.58, 2.46, 3.27], "O38": [7.44, 11.45, 6.27], "O39": [3.27, 11.31, 2.91], "O40": [10.16, 2.32, 11.5], "O42": [1.37, 8.52, 2.09], "O43": [7.62, 2.66, 0.09], "O44": [10.5, 8.35, 10.93], "O46": [11.05, 7.97, 7.76], "O47": [6.97, 11.53, 0.59], "O48": [9.55, 1.7, 5.47], "O49": [-1.69, 10.37, 5.89], "O50": [4.17, 11.29, 6.07], "O52": [10.08, 5.06, 2.01], "O54": [3.01, 2.41, 2.84], "O55": [12.62, -0.41, 5.45], "O56": [3.48, 8.9, 4.83], "O57": [10.1, 8.41, 2.32], "O58": [0.26, 8.56, 4.88], "O59": [5.26, 3.25, 9.69], "O60": [-0.98, 5.28, 10.88], "O61": [0.46, 11.31, 2.67], "O63": [9.02, 11.45, 3.01], "Y64": [12.21, 3.37, 7.84], "Y65": [2.44, 0.54, 7.09], "Y68": [3.03, 7.83, 0.69], "Y70": [5.49, 9.83, 4.56], "Y71": [9.06, 0.96, 7.52], "Y72": [5.85, 11.26, 7.77], "Y74": [8.84, 1.03, 1.15], "Y75": [3.04, 2.65, 10.24], "Y76": [5.0, 11.07, 1.51], "Y77": [8.1, 9.28, 6.68], "Y78": [11.58, 3.78, 1.03], "Y79": [1.74, 3.67, 4.46], "Y82": [1.79, 9.95, 3.89], "Y83": [9.06, 9.84, 10.1], "Y84": [9.96, 3.68, 4.33], "Y85": [9.25, 6.81, 0.57], "Y86": [4.16, 1.18, 4.35], "Y87": [3.48, 6.67, 4.73], "Y88": [11.39, 0.91, 10.23], "Y90": [5.63, 5.12, 10.87], "Y91": [0.2, 6.72, 3.14], "Y93": [7.99, 9.65, 2.05], "Y94": [3.04, 5.92, 8.93], "Y96": [-0.03, 10.02, 7.27], "Y97": [4.73, 2.93, 7.49], "Y98": [9.08, 3.68, 10.23], "Y99": [0.0, 6.43, 6.36], "Y101": [7.88, 4.26, 1.87], "Y102": [2.04, 0.88, 1.6], "Y103": [7.63, 1.01, 4.42], "Y104": [3.6, 9.14, 7.1], "Y105": [-0.03, 6.98, 9.75], "Ag106": [10.04, 9.14, 4.22]}}, {"charge": "+2", "unpaired_electrons": 1, "carriers": "on or beside the defect", "lowest_of_the_charges_tried_at_fermi_levels": "above 0.88 eV and below 1.07 eV", "formation_energy_in_r2scan_ev": -1.22, "correction_included_in_hse06_ev": 0.7, "bonds_of_the_added_Ag": "O at 2.09, O at 2.16, O at 2.19, O at 2.28 Å", "atoms_with_most_spin": [{"atom": "Ag106", "spin": 0.38}, {"atom": "O49", "spin": 0.2, "from_the_added_atom_angstrom": 2.1, "bonds": "Ag at 2.09, Y at 2.17, Y at 2.32, Y at 2.54, Y at 2.80 Å"}, {"atom": "O58", "spin": 0.19, "from_the_added_atom_angstrom": 2.2, "bonds": "Ag at 2.19, Y at 2.32, Y at 2.38, Y at 2.45, Y at 2.90 Å"}, {"atom": "O12", "spin": 0.11, "from_the_added_atom_angstrom": 2.3, "bonds": "Ag at 2.28, Y at 2.31, Y at 2.31, Y at 2.34, Y at 2.44 Å"}], "other_minima": [{"uncorrected_energy_over_this_in_hse06_ev": 0.23, "unpaired_electrons": 1}], "unpaired_electrons_tried_in_either_method": [1], "starts": {"HSE06": 2, "r²SCAN": 31}, "largest_force_ev_per_angstrom": 0.016, "relaxed_positions_of_atoms_that_moved_over_0.15_angstrom": {"O1": [9.98, 11.17, 0.07], "O3": [5.12, 7.11, 0.24], "O5": [7.9, 8.64, 0.01], "O6": [5.83, 9.04, 6.6], "O7": [10.31, 11.18, 8.62], "O8": [7.42, 9.7, 8.75], "O9": [2.86, 3.82, 8.36], "O10": [5.37, 6.62, 9.2], "O11": [8.54, 2.39, 2.83], "O12": [7.87, 9.01, 4.35], "O13": [7.83, 5.31, 11.19], "O14": [10.23, 2.51, 8.65], "O15": [1.35, 4.95, 2.31], "O16": [7.28, 1.07, 8.72], "O19": [5.87, 9.21, 2.42], "O20": [0.06, 3.94, 5.99], "O21": [3.42, 4.66, 11.17], "O22": [0.83, 5.63, 8.25], "O23": [4.22, 0.9, 8.65], "O24": [3.59, 6.67, 2.48], "O25": [1.44, 6.01, 4.79], "O26": [1.4, 2.38, 0.13], "O27": [5.7, 4.66, 6.78], "O28": [10.3, 6.06, 4.61], "O29": [8.05, 7.14, 6.61], "O30": [3.56, 6.99, 7.02], "O31": [2.01, 7.32, 10.3], "O32": [2.93, 2.29, 5.92], "O33": [4.58, 9.83, 8.95], "O34": [1.38, 1.52, 8.86], "O35": [2.05, -1.44, 8.08], "O36": [5.74, 4.68, 1.85], "O37": [11.57, 2.48, 3.26], "O38": [7.38, 11.44, 6.23], "O39": [3.26, 11.3, 2.91], "O40": [10.14, 2.28, 11.49], "O42": [1.37, 8.5, 2.15], "O43": [7.61, 2.66, 0.08], "O44": [10.52, 8.32, 10.94], "O46": [10.94, 8.0, 7.83], "O47": [6.93, 11.56, 0.54], "O48": [9.51, 1.74, 5.47], "O49": [-1.69, 10.62, 5.98], "O50": [4.16, 11.29, 6.09], "O52": [10.09, 5.08, 2.01], "O54": [3.0, 2.39, 2.85], "O55": [12.67, -0.34, 5.43], "O56": [3.54, 8.9, 4.81], "O57": [10.13, 8.4, 2.26], "O58": [0.43, 8.61, 5.24], "O59": [5.27, 3.27, 9.67], "O60": [-0.98, 5.24, 10.85], "O61": [0.45, 11.3, 2.7], "O63": [9.0, 11.43, 3.02], "Y64": [12.19, 3.41, 7.85], "Y65": [2.44, 0.56, 7.11], "Y68": [3.03, 7.83, 0.7], "Y70": [5.58, 9.8, 4.56], "Y71": [9.1, 0.88, 7.48], "Y72": [5.86, 11.25, 7.78], "Y74": [8.81, 1.0, 1.14], "Y75": [3.03, 2.65, 10.24], "Y77": [8.13, 9.3, 6.65], "Y78": [11.57, 3.73, 1.05], "Y79": [1.74, 3.66, 4.47], "Y80": [5.81, 8.6, 10.32], "Y82": [1.8, 9.95, 3.94], "Y83": [9.11, 9.81, 10.08], "Y84": [9.96, 3.68, 4.35], "Y85": [9.26, 6.82, 0.56], "Y86": [4.16, 1.15, 4.36], "Y87": [3.47, 6.67, 4.72], "Y88": [11.38, 0.88, 10.21], "Y90": [5.63, 5.12, 10.87], "Y91": [0.18, 6.67, 3.1], "Y93": [8.05, 9.55, 2.11], "Y94": [3.05, 5.94, 8.93], "Y96": [-0.02, 9.99, 7.21], "Y97": [4.73, 2.94, 7.48], "Y98": [9.07, 3.65, 10.22], "Y99": [0.03, 6.54, 6.35], "Y101": [7.89, 4.25, 1.86], "Y102": [2.04, 0.85, 1.61], "Y103": [7.62, 1.02, 4.41], "Y104": [3.6, 9.16, 7.07], "Y105": [-0.04, 6.97, 9.76], "Ag106": [10.14, 9.22, 4.26]}}, {"charge": "+1", "unpaired_electrons": 0, "carriers": "on or beside the defect", "lowest_of_the_charges_tried_at_fermi_levels": "above 1.07 eV and below 3.66 eV", "formation_energy_in_r2scan_ev": -0.73, "correction_included_in_hse06_ev": 0.27, "bonds_of_the_added_Ag": "O at 2.19, O at 2.24, O at 2.47, Y at 3.23 Å", "other_minima": [{"uncorrected_energy_over_this_in_hse06_ev": 0.07, "unpaired_electrons": 0}], "unpaired_electrons_tried_in_either_method": [0, 2], "starts": {"HSE06": 2, "r²SCAN": 23}, "largest_force_ev_per_angstrom": 0.034, "relaxed_positions_of_atoms_that_moved_over_0.15_angstrom": {"O1": [9.96, 11.16, 0.11], "O5": [7.87, 8.63, 0.01], "O6": [5.76, 9.04, 6.61], "O7": [10.24, 11.24, 8.67], "O8": [7.38, 9.69, 8.74], "O9": [2.82, 3.83, 8.35], "O10": [5.33, 6.6, 9.2], "O11": [8.48, 2.4, 2.82], "O12": [7.77, 8.97, 4.38], "O13": [7.81, 5.32, 11.21], "O14": [10.15, 2.58, 8.59], "O15": [1.37, 4.87, 2.26], "O16": [7.21, 1.04, 8.68], "O19": [5.89, 9.21, 2.38], "O20": [0.03, 3.9, 5.91], "O21": [3.41, 4.63, 11.17], "O22": [0.81, 5.66, 8.23], "O23": [4.18, 0.89, 8.66], "O25": [1.41, 5.97, 4.7], "O26": [1.37, 2.35, 0.13], "O27": [5.69, 4.67, 6.77], "O28": [10.4, 6.58, 4.63], "O29": [7.99, 7.14, 6.64], "O30": [3.53, 6.96, 7.01], "O31": [1.96, 7.3, 10.32], "O32": [2.94, 2.31, 5.91], "O34": [1.31, 1.59, 8.85], "O35": [2.01, -1.33, 8.17], "O36": [5.75, 4.67, 1.88], "O37": [11.54, 2.42, 3.2], "O38": [7.35, 11.41, 6.21], "O39": [3.24, 11.29, 2.9], "O40": [10.1, 2.27, 11.47], "O42": [1.36, 8.46, 2.2], "O43": [7.58, 2.68, 0.05], "O44": [10.5, 8.34, 10.9], "O45": [3.77, 4.52, 4.21], "O46": [10.84, 8.05, 7.85], "O48": [9.49, 1.69, 5.44], "O49": [-1.64, 10.59, 5.94], "O50": [4.07, 11.27, 6.08], "O52": [10.12, 5.03, 2.11], "O54": [2.98, 2.37, 2.85], "O55": [12.66, -0.29, 5.44], "O57": [10.11, 8.38, 2.15], "O58": [1.2, 8.69, 5.9], "O59": [5.24, 3.28, 9.64], "O60": [-1.01, 5.26, 10.88], "O61": [0.44, 11.23, 2.73], "O63": [8.91, 11.44, 3.0], "Y64": [12.12, 3.44, 7.81], "Y65": [2.4, 0.6, 7.13], "Y68": [3.02, 7.81, 0.71], "Y70": [5.62, 9.78, 4.56], "Y71": [9.04, 0.89, 7.49], "Y72": [5.79, 11.16, 7.75], "Y74": [8.75, 0.99, 1.12], "Y75": [2.99, 2.64, 10.23], "Y77": [8.17, 9.29, 6.61], "Y78": [11.54, 3.65, 1.08], "Y79": [1.73, 3.63, 4.43], "Y82": [1.85, 9.94, 4.01], "Y83": [9.05, 9.83, 10.1], "Y84": [9.95, 3.55, 4.33], "Y85": [9.23, 6.87, 0.55], "Y86": [4.13, 1.13, 4.37], "Y88": [11.36, 0.86, 10.22], "Y89": [11.51, 9.75, 1.0], "Y90": [5.62, 5.11, 10.87], "Y91": [0.17, 6.6, 3.0], "Y93": [8.1, 9.51, 2.21], "Y94": [3.04, 5.94, 8.93], "Y96": [-0.01, 10.03, 7.27], "Y97": [4.71, 2.95, 7.46], "Y98": [9.05, 3.67, 10.21], "Y99": [0.21, 6.74, 6.37], "Y101": [7.89, 4.28, 1.87], "Y102": [2.0, 0.82, 1.63], "Y103": [7.58, 1.0, 4.39], "Y104": [3.38, 9.15, 6.96], "Y105": [-0.09, 6.97, 9.75], "Ag106": [10.36, 9.02, 4.27]}}, {"charge": "0", "unpaired_electrons": 1, "carriers": "on or beside the defect", "formation_energy_in_r2scan_ev": 2.24, "bonds_of_the_added_Ag": "O at 2.35, O at 2.50, O at 2.56, Y at 3.10, Y at 3.19, Y at 3.26 Å", "atoms_with_most_spin": [{"atom": "Ag106", "spin": 0.39}], "unpaired_electrons_tried_in_either_method": [1], "starts": {"HSE06": 4, "r²SCAN": 24}, "largest_force_ev_per_angstrom": 0.032, "relaxed_positions_of_atoms_that_moved_over_0.15_angstrom": {"O1": [9.96, 11.16, 0.15], "O3": [5.12, 7.12, 0.24], "O5": [7.88, 8.64, -0.03], "O6": [5.81, 9.04, 6.61], "O7": [10.32, 11.28, 8.77], "O8": [7.44, 9.74, 8.7], "O9": [2.84, 3.89, 8.37], "O10": [5.36, 6.63, 9.2], "O11": [8.56, 2.42, 2.79], "O12": [7.88, 8.97, 4.37], "O13": [7.78, 5.3, 11.2], "O14": [10.17, 2.57, 8.61], "O15": [1.35, 4.92, 2.28], "O16": [7.23, 1.04, 8.64], "O20": [0.12, 3.73, 5.97], "O21": [3.42, 4.66, 11.2], "O22": [0.83, 5.78, 8.11], "O23": [4.19, 0.93, 8.68], "O25": [1.4, 6.05, 4.72], "O26": [1.4, 2.38, 0.18], "O27": [5.72, 4.68, 6.78], "O28": [10.35, 6.01, 4.64], "O29": [8.05, 7.14, 6.6], "O30": [3.63, 6.99, 6.98], "O31": [1.99, 7.33, 10.28], "O32": [3.01, 2.34, 5.93], "O34": [1.34, 1.65, 8.89], "O35": [2.02, -1.26, 8.2], "O36": [5.74, 4.68, 1.89], "O37": [11.54, 2.49, 3.25], "O38": [7.26, 11.37, 6.1], "O39": [3.25, 11.29, 2.92], "O40": [10.12, 2.29, 11.48], "O42": [1.38, 8.47, 2.18], "O43": [7.59, 2.66, 0.04], "O44": [10.54, 8.39, 10.88], "O46": [10.74, 8.16, 7.81], "O48": [9.43, 1.79, 5.46], "O49": [-1.7, 10.94, 6.18], "O50": [4.08, 11.3, 6.1], "O52": [10.12, 5.09, 1.91], "O54": [2.97, 2.39, 2.89], "O55": [12.68, -0.26, 5.44], "O58": [1.36, 8.71, 6.06], "O59": [5.25, 3.29, 9.66], "O60": [-1.1, 5.38, 10.64], "O61": [0.45, 11.29, 2.74], "O63": [8.95, 11.45, 3.02], "Y64": [12.12, 3.52, 7.89], "Y65": [2.41, 0.66, 7.16], "Y68": [3.01, 7.81, 0.7], "Y70": [5.7, 9.82, 4.58], "Y71": [9.1, 0.84, 7.45], "Y74": [8.76, 0.99, 1.12], "Y75": [3.01, 2.68, 10.25], "Y77": [8.23, 9.31, 6.61], "Y78": [11.55, 3.54, 1.24], "Y79": [1.76, 3.66, 4.5], "Y82": [1.84, 9.94, 4.04], "Y83": [9.1, 9.86, 10.08], "Y84": [9.96, 3.67, 4.41], "Y85": [9.25, 6.85, 0.47], "Y86": [4.15, 1.13, 4.38], "Y88": [11.39, 0.89, 10.24], "Y89": [11.52, 9.76, 1.02], "Y90": [5.61, 5.13, 10.87], "Y91": [0.11, 6.61, 3.0], "Y93": [8.15, 9.5, 2.17], "Y94": [3.05, 6.0, 8.87], "Y96": [0.0, 10.11, 7.25], "Y97": [4.74, 2.97, 7.47], "Y98": [9.06, 3.69, 10.2], "Y99": [0.13, 6.85, 6.31], "Y101": [7.9, 4.29, 1.86], "Y103": [7.59, 1.06, 4.38], "Y105": [-0.09, 7.06, 9.67], "Ag106": [10.38, 9.07, 4.3]}}, {"charge": "−1", "unpaired_electrons": 0, "carriers": "on or beside the defect", "lowest_of_the_charges_tried_at_fermi_levels": "above 3.66 eV", "formation_energy_in_r2scan_ev": 4.92, "correction_included_in_hse06_ev": -0.11, "bonds_of_the_added_Ag": "O at 2.43, Y at 3.07, Y at 3.07, Y at 3.09, Y at 3.11, Y at 3.12, Y at 3.14, Y at 3.20 Å", "unpaired_electrons_tried_in_either_method": [0], "starts": {"HSE06": 1, "r²SCAN": 19}, "largest_force_ev_per_angstrom": 0.016, "relaxed_positions_of_atoms_that_moved_over_0.15_angstrom": {"O1": [9.94, 11.14, 0.15], "O3": [5.12, 7.12, 0.25], "O5": [7.89, 8.63, -0.08], "O6": [5.8, 9.03, 6.61], "O7": [10.35, 11.32, 8.8], "O8": [7.49, 9.8, 8.64], "O9": [2.83, 3.9, 8.38], "O10": [5.37, 6.64, 9.21], "O11": [8.56, 2.42, 2.78], "O12": [7.83, 8.95, 4.34], "O13": [7.76, 5.29, 11.19], "O14": [10.16, 2.6, 8.61], "O15": [1.34, 4.89, 2.32], "O16": [7.18, 1.08, 8.59], "O20": [0.12, 3.63, 5.99], "O21": [3.4, 4.66, 11.23], "O22": [0.83, 5.81, 8.07], "O23": [4.17, 0.94, 8.69], "O24": [3.59, 6.65, 2.45], "O25": [1.38, 6.06, 4.74], "O26": [1.4, 2.38, 0.21], "O27": [5.74, 4.67, 6.8], "O28": [10.35, 5.89, 4.63], "O29": [8.07, 7.15, 6.58], "O30": [3.67, 6.98, 6.98], "O31": [2.0, 7.33, 10.26], "O32": [3.02, 2.34, 5.95], "O34": [1.33, 1.68, 8.91], "O35": [2.01, -1.24, 8.22], "O36": [5.73, 4.67, 1.9], "O37": [11.53, 2.46, 3.26], "O38": [7.19, 11.32, 6.02], "O39": [3.24, 11.27, 2.92], "O40": [10.12, 2.29, 11.48], "O42": [1.38, 8.45, 2.15], "O43": [7.58, 2.64, 0.03], "O44": [10.57, 8.39, 10.87], "O46": [10.7, 8.21, 7.85], "O48": [9.37, 1.8, 5.47], "O49": [-1.73, 11.08, 6.29], "O50": [4.07, 11.31, 6.12], "O52": [10.12, 5.08, 1.85], "O53": [5.8, 11.83, 3.46], "O54": [2.96, 2.38, 2.91], "O55": [12.69, -0.27, 5.44], "O58": [1.45, 8.68, 6.16], "O59": [5.23, 3.3, 9.67], "O60": [-1.15, 5.43, 10.56], "O61": [0.44, 11.29, 2.74], "O63": [8.91, 11.44, 3.02], "Y64": [12.1, 3.54, 7.9], "Y65": [2.4, 0.67, 7.17], "Y67": [10.84, 0.32, 4.28], "Y68": [3.01, 7.8, 0.7], "Y70": [5.71, 9.83, 4.58], "Y71": [9.12, 0.88, 7.48], "Y74": [8.74, 0.98, 1.11], "Y75": [3.0, 2.69, 10.26], "Y77": [8.29, 9.33, 6.54], "Y78": [11.54, 3.5, 1.29], "Y79": [1.75, 3.65, 4.51], "Y82": [1.8, 9.91, 4.07], "Y83": [9.14, 9.85, 10.04], "Y84": [9.95, 3.63, 4.43], "Y85": [9.25, 6.85, 0.42], "Y86": [4.13, 1.11, 4.39], "Y89": [11.51, 9.75, 1.03], "Y90": [5.59, 5.14, 10.88], "Y91": [0.08, 6.6, 3.0], "Y93": [8.17, 9.47, 2.17], "Y94": [3.05, 6.01, 8.83], "Y96": [0.0, 10.11, 7.21], "Y97": [4.74, 2.96, 7.47], "Y98": [9.06, 3.7, 10.21], "Y99": [0.09, 6.92, 6.27], "Y101": [7.89, 4.29, 1.85], "Y103": [7.57, 1.06, 4.37], "Y104": [3.43, 9.2, 6.99], "Y105": [-0.08, 7.09, 9.64], "Ag106": [10.47, 8.97, 4.3]}}]}